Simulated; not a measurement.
{"formula": "CrTe2", "space_group": "P-3m1", "property": "sound speeds, the Debye temperature, and rough estimates of the thermal conductivity", "method": {"name": "Christoffel's equation for sound, starting from the crystal as relaxed in optB86b-vdW", "program": "VASP 6.6.1", "run_in": "optB86b-vdW", "by_quantity": ["Debye temperature, longitudinal speed of sound, transverse speed of sound: optB86b-vdW, from the elastic constants"], "in_general": "The elastic constants, from strained cells in the ground state's own method, give the speeds and the Debye temperature. Cahill's model gives the conductivity of a glass, and Slack's formula a rough one for the crystal, with no scattering calculated and the anharmonicity guessed from Poisson's ratio. In our test on 51 measured crystals, with r²SCAN's elastic constants, Slack's was typically off by a factor of 2.6, either way. The ground state's own program gives the stresses. Our own scripts fit the elastic constants to them, and apply the published formulas.", "caveats": ["The ground state's runs didn't search the filling of the open d or f shell, so a state of lower energy, perhaps with a gap, may have been missed."]}, "values": {"longitudinal_sound_speed_of_a_polycrystal_in_km/s": 3.16, "shear_sound_speed_of_a_polycrystal_in_km/s": 1.71, "Debye_mean_of_the_sound_speeds_in_km/s": 1.87, "highest_sound_speed_in_any_direction_in_km/s": 3.58, "lowest_sound_speed_in_any_direction_in_km/s": 1.37, "acoustic_impedance_of_a_polycrystal_in_MRayl": 21.3, "Debye_temperature_from_the_elastic_constants_in_K": 190, "least_lattice_thermal_conductivity_at_300_K_by_Cahill's_model_in_W/(m_K)": 0.41, "lattice_thermal_conductivity_at_300_K_by_Slack's_formula_in_W/(m_K)": null}, "structure": {"cell": {"a": 3.8, "c": 6.069}, "sites": [["Cr", "1a", 0, 0, 0], ["Te", "2d", "1/3", "2/3", 0.2556]], "relaxed_in": "optB86b-vdW", "starting_structure": "a calculated one from the Materials Project"}, "notes_on_the_results": {"notes": ["Sound, from the elastic constants by VASP's optB86b-vdW: in a polycrystal 3.16 km/s lengthwise and 1.71 in shear, from a bulk modulus of 41.1 GPa, a shear modulus of 19.7 GPa and a density of 6.72 g/cm³. Its acoustic impedance is 21.3 MRayl.", "The three waves' speeds in km/s are 3.48, 2.18 and 1.37 along a; 2.83, 1.58 and 1.58 along c. Over all directions they range from 1.37 to 3.58.", "Debye temperature: 190 K, from a mean speed of 1.87 km/s, which is over the single crystal's directions and weights the slowest waves most.", "Cahill's model gives 0.41 W/(m K) at 300 K for the conductivity that its lattice would have as a glass, which is roughly the least that it could have.", "In optB86b-vdW it is a metal, whose electrons carry and scatter heat, so Slack's estimate is left out."]}, "run_times": {"this_calculation": ["The learned potential PET-OMat, finite-difference Hessian to precondition DFT's relaxation, 5 runs (3 atoms): 11 to 13 s each on 4 vCPUs (AMD EPYC), summing to 60 s.", "VASP, optB86b-vdW relaxation in a fixed cell for the elastic constants, 5 runs (3 atoms, 4,332 k-points, spin-polarised): from 4.4 min (2 steps) to 27 min (3 steps) on 16 vCPUs, summing to 97 min.", "Together these used 26 vCPU-hours."]}}